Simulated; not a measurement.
{"formula": "Zr2FeRh", "space_group": "P4/mmm", "property": "electric field gradients and quadrupole couplings", "method": {"name": "r²SCAN", "program": "dft", "known_error": "In our tests on 74 crystals, none a known magnet or with a U, 83 quadrupole couplings lay typically 10% from the measured ones, but small ones can be far off, and in four salts with nearly degenerate d orbitals Fe's Mössbauer splittings were mostly 1.6 to 3 times too large."}, "notes": ["The gradients are for atoms at rest. Vzz is the tensor's principal value of largest size. A coupling is the size of eQVzz/h, for the isotope's tabulated quadrupole moment Q (Stone, IAEA, INDC(NDS)-0833, 2021).", "The gradients are those of the magnetic state, whose order, uneven filling of the orbitals or slight distortion can give a site a gradient or an asymmetry that the structure's symmetry forbids. Where it makes a site's atoms differ, the largest is given. An NQR line leaves out the hyperfine field of that order, which would split it.", "The remaining notes are on the crystal's structure and ground state.", "r²SCAN puts the magnetic metals Cr, Fe and Co too low in energy beside many of their compounds, so one that has been made can seem unstable, most of all where that element is among its competing phases.", "r²SCAN can give a metal moments that are too large, or that the real one lacks, and can choose the wrong order."], "caution": "Some of these results are doubtful; see the notes after them.", "structure": {"cell": {"a": 3.236, "c": 6.501}, "sites": [["Zr", "2g", 0, 0, 0.2412], ["Fe", "1c", 0.5, 0.5, 0], ["Rh", "1d", 0.5, 0.5, 0.5]], "relaxed_in": "r²SCAN", "starting_structure": "a guess, made by putting other elements into a known structure and scaling its cell"}, "values": {"sites": {"Zr": {"Vzz_1e21_V_per_m2": -0.58, "asymmetry": 0.0, "Vzz_axis": "along c", "isotope": "91Zr", "quadrupole_coupling_size_MHz": 2.49, "highest_NQR_line_MHz": 0.746}, "Fe": {"Vzz_1e21_V_per_m2": 1.63, "asymmetry": 0.0}, "Rh": {"Vzz_1e21_V_per_m2": -3.15, "asymmetry": 0.0}}}, "ground_state": {"method": "r²SCAN", "program": "dft", "energy_above_hull_meV_per_atom": 45, "magnetic_order": "ferromagnetic"}, "notes_on_the_results": {"notes": ["At Fe and Rh, a coarser mesh of k-points may change the gradient by up to a quarter, or by 0.04 × 10²¹ V/m² where it is small."]}, "run_times": {"this_property": ["r²SCAN single point with electric field gradients, 2 runs (4 atoms, spin-polarised): 37 s (5,776 k-points) and 72 s (13,872 k-points) on 16 vCPUs (AMD EPYC)."]}}